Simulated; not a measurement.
{"fragment": "SiCl4", "formula": "SiCl4", "face": "NiSi(111)", "about": "Part of a network of reactions for the thermal atomic layer deposition of NiSi on itself. The slab was cut from the crystal at rev-vdW-DF2's lattice (a = 5.156, b = 3.364, c = 5.600 Å), and is 8.2 Å thick, with its lowest 57% of atoms held and Ni and Si outermost. In rev-vdW-DF2 it had the lowest surface energy, by only 1 to 3%, of 39 endings of 9 low-index faces that aren't polar, each in its smallest cell, at chemical potentials midway between those of the film's equilibria with its two neighbouring solids. In rev-vdW-DF2's tests of this slab with Cl, CO and an adatom, a finer k-mesh than the energies' moved an energy of adsorption by up to 0.01 eV (0.8%), a wider cell (where the site was the same) by 0.009 eV (0.7%), and more held layers by 0.03 eV (2.3%), where the percentages are of those energies' mean size.", "method": "Plane-wave PAW DFT. rev-vdW-DF2 made the structures and vibrations, from starts that learned potentials proposed, and r²SCAN+rVV10, optB88-vdW and RPBE are single points on those structures. optB88-vdW is close kin to rev-vdW-DF2, so their agreement shows little, and RPBE has no dispersion, so it binds large fragments too weakly. A star marks what is adsorbed. Each fragment is alone in its cell on a clean face, where a film that grows is crowded and rough. Energies are electronic, with no zero-point energy unless they say so. The slab is Ni42Si48, with its lowest 51 atoms held, in a cell of 1.16 nm² by 27.5 Å, with a dipole correction. Its k-mesh is 2×2 shifted for structures and 3×3 shifted for energies, which are extrapolated from a Gaussian smearing of 0.2 eV. Each energy had a search for lower electronic states. rev-vdW-DF2's also tested for a magnet, and the other methods have spin only where it found one. Free molecules and solids were relaxed in rev-vdW-DF2 too, in cells and meshes of their own, and each method has one cutoff for them and the slab. Atoms count as bonded within 1.22 times the sum of their covalent radii plus 0.1 Å, and hollows of different stacking aren't told apart. Wavenumbers are with the slab held still, so by the reduced mass the stretch of a bond to one of its atoms is too low, by up to about half where that atom is much the lighter.", "search": "The learned potential PET-MAD relaxed 112 starts, which were made by bringing the free molecule down onto the face, so a form that lies behind a barrier isn't among them. It then tried 96 changes to the lowest. Another learned potential relaxed 144 more starts. DFT relaxed 5 of the proposed structures.", "known_errors": ["Against 9 binding energies of H, O and small molecules on Ru, Rh and Ir, derived from measurements, the mean absolute error was 0.33 eV (29% of the mean size) in rev-vdW-DF2, 0.49 (43%) in r²SCAN+rVV10, 0.33 (29%) in optB88-vdW and 0.29 (25%) in RPBE. In rev-vdW-DF2, all of them were too strong. RPBE's error is mostly that of NH₃ and two alkanes, which it binds too weakly or not at all. In rev-vdW-DF2, 7 differences between them of over 0.2 eV (0.61 on average) were 25% off, and 100% had the right sign. So rev-vdW-DF2 missed our pass mark (0.2 eV and 25%, with differences under 50% off and 85% right in sign). Trends between faces are barely tested. No measured case had a halogen, a precursor or a large ligand, or was on Mo or a compound.", "A random 75 early fragments were searched again, about three times as hard and from another seed. In rev-vdW-DF2 that found a state over 0.1 eV lower (3% of a mean formation energy) in 6 of them, by at most 0.8 eV. The larger ones among them had had about 50 to 65 starts on PET-MAD, where later ones have 112."], "adsorption_energy_eV": {"reaction": "SiCl4(g) → SiCl4*", "rev-vdW-DF2": -0.41, "r²SCAN+rVV10": -0.44, "optB88-vdW": -0.52, "RPBE": 0.24, "range": "0.76 eV, 189% of their mean size (0.11 eV without RPBE)", "signs": "differ, but only by RPBE's"}, "formation_energy_eV": {"reaction": "4 HCl(g) + SiH4(g) → SiCl4* + 4 H2(g)", "rev-vdW-DF2": -3.56, "r²SCAN+rVV10": -3.76, "optB88-vdW": -3.78, "RPBE": -2.51, "range": "1.27 eV, 37% of their mean size (0.22 eV without RPBE)", "signs": "agree"}, "desorption": {"about": "Whole, by detailed balance with an ideal gas, assuming that every collision sticks with no barrier, on 15 sites a nm². It may react sooner. The adsorbate's atoms vibrate harmonically on a rigid slab, with imaginary modes and those under 50 cm⁻¹ raised to that, which understates the entropy of what is loosely bound.", "°C": [200, 300, 400], "rev-vdW-DF2_zero_point_change_on_adsorbing_eV": 0.02, "free_energy_of_adsorption_at_10_Pa_eV": {"rev-vdW-DF2": [0.77, 1.0, 1.22], "r²SCAN+rVV10": [0.74, 0.97, 1.19], "optB88-vdW": [0.66, 0.89, 1.11]}, "log10_rate_constant_per_s": {"rev-vdW-DF2": [12.0, 12.5, 12.9], "r²SCAN+rVV10": [11.7, 12.3, 12.7], "optB88-vdW": [10.8, 11.5, 12.0], "range": [1.2, 1.0, 0.9]}, "unbound_at_this_structure_or_too_weakly_bound_for_a_rate_in": ["RPBE"]}, "in_rev-vdW-DF2": {"bonded": "no bond to the slab", "bonds_to_the_slab_Å": "none, and the nearest contact is 3.61 Å", "own_bonds_Å": {"Cl1–Si2": 2.03, "Si2–Cl3": 2.04, "Si2–Cl4": 2.04, "Si2–Cl5": 2.04}, "bader_charge_e": -0.04, "bader_charges_e": {"Cl1": -0.71, "Si2": 2.86, "Cl3": -0.73, "Cl4": -0.73, "Cl5": -0.73}, "work_function_eV": {"clean": 4.92, "with_it": 4.76}, "largest_move_of_a_slab_atom_Å": 0.03, "wavenumbers_cm-1": "9 14 19 27 30 36 138 139 205 206 207 394 574 581 595", "poses_and_their_eV_above_it_on_the_structures_mesh": [["no bond to the slab", 0.0], ["no bond to the slab", 0.03]], "structure_Å": "Cl1 0.00 0.00 5.85; Si2 0.24 0.04 3.83; Cl3 -0.38 -1.74 3.05; Cl4 -0.87 1.55 3.03; Cl5 2.20 0.33 3.37"}, "run_times": ["a search for a fragment's poses with the learned potential PET-MAD (95 atoms): 1,027 s on 16 vCPUs (AMD EPYC).", "relaxations with a learned potential, and not DFT (95 atoms): 15 s on one shared H100.", "rev-vdW-DF2 relaxation of a slab, 6 runs (90 to 95 atoms): 40 to 391 s each on 16 vCPUs (AMD EPYC).", "rev-vdW-DF2 single point on a slab, with a search for lower electronic states, 3 runs (90 to 95 atoms): 25 to 392 s each on 16 vCPUs (AMD EPYC).", "r²SCAN+rVV10 single point on a slab, with a search for lower electronic states, 2 runs (90 to 95 atoms): 171 to 222 s each on 16 vCPUs (AMD EPYC).", "optB88-vdW single point on a slab, with a search for lower electronic states, 2 runs (90 to 95 atoms): 38 to 70 s each on 16 vCPUs (AMD EPYC).", "RPBE single point on a slab, with a search for lower electronic states, 2 runs (90 to 95 atoms): 40 to 67 s each on 16 vCPUs (AMD EPYC).", "rev-vdW-DF2 force constants of an adsorbate by finite differences in the DFT code (95 atoms): 660 s on 16 vCPUs (AMD EPYC)."]}